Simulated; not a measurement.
{"formula": "Bi3InSn2Se8", "space_group": "C2/m", "property": "band gap under pressure", "method": {"name": "r²SCAN+rVV10, from cells of slightly less and more volume with the shape and atoms relaxed, at 0 K", "program": "dft", "known_error": "In our tests of r²SCAN on nine mostly stiff crystals without moments, the gap's dE/d ln V was on average 1.0 eV from the measured one and its dE/dP 7 meV per GPa, though a soft crystal's error per GPa can be many times that."}, "notes": ["The remaining notes are on the crystal's structure and ground state.", "Without spin–orbit coupling, the gap in r²SCAN+rVV10 of a compound of Pb, Bi or Po can be far wider than the real one, as it is in PbTe and Bi₂Te₃.", "With spin–orbit coupling a gap in r²SCAN+rVV10 is usually too narrow, so it needn't be nearer the real one than the gap without."], "caution": "Some of these results are doubtful; see the notes after them.", "values": {"gap_slope_with_pressure_meV_per_GPa": -60.9, "gap_slope_with_log_volume_eV": 2.08, "least_direct_gap_slope_with_log_volume_eV": 2.3, "hydrostatic_bulk_modulus_GPa": 34.1}, "structure": {"cell": {"a": 13.636, "b": 4.123, "c": 15.429, "beta": 114.09}, "sites": [["Bi", "2a", 0, 0, 0], ["Bi", "4i", 0.3495, 0, 0.1396], ["In", "2d", 0, 0.5, 0.5], ["Sn", "4i", 0.2819, 0, 0.6428], ["Se", "4i", 0.0028, 0, 0.1918], ["Se", "4i", 0.1184, 0, 0.4648], ["Se", "4i", 0.3354, 0, 0.9365], ["Se", "4i", 0.3397, 0, 0.3209]], "relaxed_in": "r²SCAN+rVV10", "starting_structure": "a calculated one from the Open Quantum Materials Database"}, "ground_state": {"method": "r²SCAN+rVV10", "program": "dft", "energy_above_hull_meV_per_atom": 8, "band_gap_eV": 0.47, "band_gap_with_spin_orbit_eV": 0.0, "magnetic_order": "none"}, "notes_on_the_results": {"notes": ["With 2% less and more volume (steps of 0.02 in ln V), and the shape and atoms relaxed, the pressure changes by +0.74 and −0.63 GPa, which is a bulk modulus of 34.1 GPa. Each 1% of volume changes a by 0.38%, b by 0.11% and c by 0.42%, and the angles too.", "The r²SCAN+rVV10 gap changes by −44 meV when squeezed and by +39 meV when stretched, so dE/d ln V is 2.08 eV and dE/dP is −60.9 meV per GPa.", "The least direct gap changes by −48 meV when squeezed and by +44 meV when stretched, so its dE/d ln V is 2.30 eV and its dE/dP is −67.4 meV per GPa.", "Spin–orbit coupling closes the gap in r²SCAN+rVV10, so these values, which leave it out, may be far off."]}, "run_times": {"this_property": ["r²SCAN+rVV10 relaxation in a fixed cell, 7 runs (14 atoms, 135 k-points): from 15 s (1 step) to 48 s (6 steps) on 16 vCPUs (AMD EPYC), summing to 4.2 min.", "r²SCAN+rVV10 single point with band energies, 3 runs (14 atoms, 80 k-points, bands at 40 k-points): 13 to 15 s each on 16 vCPUs (AMD EPYC), summing to 42 s.", "Together these used 78 vCPU-minutes."]}}